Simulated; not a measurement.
{"formula": "Bi3Ru3O11", "space_group": "Pn-3", "property": "surface energy and work function", "of": {"face": "(1 1 0)", "terminations": ["BiO2, with O at 0.49 Å beneath it as cut", "RuO5, with BiRu2 at 0.97 Å beneath it as cut"]}, "method": {"name": "r²SCAN on a slab", "program": "dft"}, "notes": ["The slab's two sides differ, so its energy and stress are their means, and any pair of numbers is in the order of the terminations.", "The slab is bare and stoichiometric. A learned potential (PET-OMat) chose its cut and starting positions, from which r²SCAN relaxed it, with its middle held.", "The values leave out spin–orbit coupling.", "The remaining notes are on the crystal's structure and ground state.", "Without a U, r²SCAN can turn an insulating oxide or halide with moments into a metal.", "The magnetic orders were compared without spin–orbit coupling, which is strong on Ru, and can change which is lowest.", "r²SCAN can give a metal moments that are too large, or that the real one lacks, and can choose the wrong order."], "caution": "Some of these results are doubtful; see the notes after them.", "values": {"mean_surface_energy_J_per_m2": null, "work_function_eV": null}, "structure": {"origin_choice": 2, "cell": {"a": 9.312}, "sites": [["Bi", "4b", 0, 0, 0], ["Bi", "8e", 0.3837, 0.3837, 0.3837], ["Ru", "12g", 0.113, 0.75, 0.25], ["O", "8e", 0.1475, 0.1475, 0.1475], ["O", "12f", 0.59, 0.25, 0.25], ["O", "24h", 0.0364, 0.1002, 0.7561]], "relaxed_in": "r²SCAN", "starting_structure": "a measured one from the Crystallography Open Database", "slab": {"atoms": 136, "thickness_A": 13.2, "surface_cell": {"a": 9.31, "b": 13.18, "gamma": 90.0}}}, "ground_state": {"method": "r²SCAN", "program": "dft", "energy_above_hull_meV_per_atom": 0, "magnetic_order": "ferrimagnetic", "kind_of_order_is_decided_in_this_method": false}, "notes_on_the_results": {"notes": ["The slab, or the cell that it's set against, may not have kept the crystal's state of spins and orbitals. So its figures are unreliable, and none is given as a value.", "The cut breaks 11.4 Bi–O (2.37 to 2.63 Å) and 6.5 Ru–O (1.96 to 2.01 Å) bonds per nm², besides 4.9 Bi–O (2.76 to 2.83 Å) contacts, for the two new faces together.", "The remaining notes are on the crystal's structure and ground state.", "The magnetic order is undecided, since the lowest states are too close to rank with confidence.", "In its magnetic order, a distortion shifts atoms by up to 0.03 Å, which is averaged out in the structure that is given."], "on_the_method": {"known_error": "None applies, since it gives no value."}}, "run_times": {"this_property": ["The learned potential PET-OMat, first guess at the structure, which DFT may not use (68 atoms): 16 s on 4 vCPUs (AMD EPYC).", "The learned potential PET-OMat, screening and relaxations of candidate slabs, 6 runs: from 7 s (at most 96 atoms) to 7.7 min (at most 149 atoms, 3 faces) on 16 vCPUs (AMD EPYC), summing to 19 min.", "r²SCAN relaxation in a fixed cell (136 atoms, 16 k-points, spin-polarised, cell with vacuum, 19 steps): 28 min on 32 vCPUs (AMD EPYC).", "r²SCAN relaxation in a fixed cell, 4 runs (136 atoms, spin-polarised, cell with vacuum): from 20 min (9 k-points, 14 steps) to 70 min (12 k-points, 33 steps) on 16 vCPUs (AMD EPYC), summing to 3.0 h.", "r²SCAN single point, 4 runs (136 atoms, spin-polarised, cell with vacuum): from 12 min (36 k-points) to 16 min (30 k-points) on 32 vCPUs (AMD EPYC), summing to 55 min.", "r²SCAN single point, 4 runs (spin-polarised): from 7.2 min (68 atoms, 252 k-points) to 15 min (136 atoms, 25 k-points, cell with vacuum) on 16 vCPUs (AMD EPYC), summing to 40 min.", "Together these used 108 vCPU-hours.", "These runs were for 5 cuts of its faces together."]}}